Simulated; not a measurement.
{"material": "amorphous Si₉₅Sr₅ oxynitride with 93% N", "nominal_atomic_percent": {"N": 53.1, "O": 4.0, "Si": 40.75, "Sr": 2.14}, "how_its_cells_were_made": "The learned potential PET-MAD-S 1.6 cooled 6 melts of about 98 atoms (starting temperature 3500 to 4300 K) at 78 to 95 K/ps, with its pressure corrected to DFT's, to 45% of their starting temperature, and then to 300 K in a few ps. VASP, in r²SCAN+rVV10 without spin, then relaxed each glass's atoms and volume at 0 K. Springs kept the hot anions from pairing. So fast a quench leaves more disorder than a real glass has, and the composition may really crystallise or unmix.", "cell": "Number 6 of 6. One cell's values scatter about the glass's.", "atoms_in_the_cell": {"N": 52, "O": 4, "Si": 40, "Sr": 2}, "structure": {"method": "A learned potential's quench, last relaxed in r²SCAN+rVV10 by our DFT code.", "cubic_cell_side_angstrom": 10.425, "positions_angstrom": {"N": [[5.74, 7.56, 6.35], [0.17, 10.2, 6.82], [7.85, 5.21, 0.08], [4.76, 10.06, 0.62], [3.99, 3.91, 3.49], [0.1, 4.76, 0.86], [6.66, 6.16, 2.5], [3.02, 8.5, 6.34], [3.47, 0.09, 3.19], [10.21, 7.58, 6.27], [4.59, 7.43, 1.09], [9.19, 3.94, 8.69], [0.5, 8.06, 9.82], [7.98, 6.12, 5.07], [10.38, 4.75, 6.28], [2.66, 6.01, 2.29], [5.22, 9.79, 5.3], [1.44, 4.12, 8.86], [3.3, 8.36, 9.12], [1.76, 6.57, 7.73], [9.76, 6.59, 3.01], [5.06, 4.91, 0.34], [10.06, 9.33, 1.82], [8.48, 1.36, 3.11], [4.22, 4.87, 8.1], [2.59, 3.78, 1.03], [4.31, 7.52, 3.84], [7.87, 6.07, 7.5], [5.21, 10.09, 7.9], [8.81, 4.27, 2.95], [10.26, 0.27, 9.84], [5.52, 1.88, 4.27], [1.13, 4.21, 3.61], [2.82, 0.51, 7.94], [6.64, 3.69, 8.66], [7.95, 9.3, 6.81], [2.53, 6.04, 10.1], [6.51, 8.93, 2.56], [7.56, 10.37, 0.32], [4.8, 2.38, 6.76], [9.39, 9.26, 4.25], [8.46, 1.31, 8.57], [6.55, 3.4, 2.1], [0.5, 2.09, 7.34], [8.78, 2.54, 0.68], [1.57, 8.56, 3.61], [4.31, 2.42, 9.43], [7.69, 2.57, 6.23], [2.51, 0.75, 5.27], [5.72, 4.57, 5.79], [1.94, 6.42, 4.96], [2.58, 4.22, 6.36]], "O": [[2.37, 9.3, 0.98], [0.63, 0.74, 3.43], [2.43, 1.19, 0.65], [4.44, 1.93, 1.68]], "Si": [[8.12, 2.74, 2.29], [6.13, 2.78, 5.66], [8.7, 1.03, 10.27], [7.76, 4.98, 8.78], [6.29, 9.33, 6.63], [1.45, 4.84, 5.24], [5.07, 3.97, 9.27], [2.55, 5.09, 7.96], [4.38, 1.29, 8.04], [3.49, 0.3, 1.55], [2.65, 7.16, 3.57], [10.31, 8.23, 3.19], [10.34, 5.0, 2.59], [10.04, 0.78, 8.15], [3.42, 2.45, 0.44], [1.65, 0.82, 6.74], [9.52, 0.08, 3.03], [4.49, 8.23, 5.37], [3.84, 8.69, 0.25], [6.52, 4.94, 1.27], [6.61, 6.07, 6.14], [0.23, 3.73, 7.74], [7.77, 2.65, 7.87], [3.74, 5.97, 0.87], [5.56, 7.57, 2.57], [1.6, 7.44, 6.29], [9.18, 4.05, 0.08], [6.36, 9.87, 1.26], [2.64, 4.34, 2.71], [1.55, 4.67, 0.02], [8.14, 5.89, 3.39], [0.61, 9.41, 0.38], [4.27, 4.05, 6.57], [1.87, 7.37, 9.22], [1.93, 10.27, 3.89], [3.59, 9.37, 7.79], [9.41, 9.13, 5.99], [5.13, 2.88, 2.93], [4.31, 0.66, 4.64], [9.24, 6.14, 6.28]], "Sr": [[9.81, 2.46, 4.89], [8.47, 8.36, 9.22]]}}, "density": {"method": "The volume that VASP's r²SCAN+rVV10 gave after the learned potential's quench.", "known_error": "It was 4% from the measured density (root mean square) in 45 oxide glasses and dense films.", "g_per_cm3": 3.06}, "thermal_conductivity": {"method": "Calculated by the harmonic theory of Allen and Feldman, in r²SCAN+rVV10 without spin, by our plane-wave PAW DFT code. That relaxed the cell's atoms again at its volume, to 0.003 eV/Å, and found its force constants by perturbation theory, at 500 eV and Γ. They were interpolated to 4×4×4 wavevectors, with the long-ranged forces of the Born charges. A mode's diffusivity sums its couplings to the others by the heat flux, and we gave that sum's delta function a Gaussian's standard deviation of 1.8 meV, which is four spacings of the lower half of the modes. The modes have Bose–Einstein statistics, and the structure is frozen at every temperature. Anharmonicity, the long free paths of sound waves, any electrons' heat and a film's interfaces are left out.", "known_error": "It usually reads low, and it failed its check on films. For about 55 bulk oxide glasses at room temperature, it gave a median 0.8 of the measured value, and 0.65 to 1.1 for eight in ten. About a quarter of those were measured as diffusivities, which we multiplied by our own heat capacities. For 19 oxide and nitride films the median was 0.8 too, but that range was 0.5 to 1.6, and it predicted the changes between one laboratory's films no better than assuming none. In–Zn and In–Ga–Zn oxides read 0.45 to 0.75, and no oxide of Hf or Zr could be checked. Other temperatures are nearly unchecked, and the cold values can be much lower still, as Si₃N₄'s was at 100 K.", "cautions": ["Some of these results are doubtful; see the notes after them."], "at_300_k_w_per_m_k": 1.28, "along_x_y_and_z_at_300_k_w_per_m_k": [1.33, 1.2, 1.31], "by_temperature_w_per_m_k": {"100 K": 0.443, "150 K": 0.737, "200 K": 0.969, "250 K": 1.15, "300 K": 1.28, "400 K": 1.46, "500 K": 1.57, "600 K": 1.64}, "notes_on_the_results": {"cautions": ["In this cell, halving or doubling the Gaussian changes the value at 100 K by 10%."]}}, "dielectric_response": {"method": "Perturbation theory in r²SCAN+rVV10 by our DFT code, on a shifted 2×2×2 mesh, with the ions' part from the harmonic modes at Γ. One soft mode can dominate that part in a cell.", "known_error": "These weren't themselves checked against measurements. In 356 oxide cells both constants were a median 2% above those of a method in VASP, whose static constant erred by about 25% against measured oxides. That one was 1.6 to 1.8 times too high for five of nine films with much La or Zr, and only 0.4 to 0.6 of the four highest measured constants, those of Nb₂O₅, SrTa₂O₆, LaLuO₃ and a bismuth borate.", "electronic_dielectric_constant": 3.94, "static_dielectric_constant": 8.6, "mean_born_charges_e": {"N": -2.44, "O": -2.04, "Si": 3.24, "Sr": 2.53}}, "run_times": ["r²SCAN+rVV10 relaxation, perturbation theory with a field and Allen–Feldman sums in our DFT code (98 atoms): 286 s on 16 vCPUs (AMD EPYC)."]}